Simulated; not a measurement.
{"formula": "AgNiF3", "space_group": "Pm-3m", "property": "magnetic ordering temperature, exchange couplings and magnons", "method": {"name": "r²SCAN+U (U = 2.4 eV on Ni) fit to collinear orders' energies, with a classical Monte Carlo", "program": "The DFT code and UppASD 6.0.2", "known_error": "On oxides and fluorides with a U it was mostly too low, and came within a quarter of the measured ordering temperature for 7 of 9 in our first test but only 1 of 11 in a second, where it gave 0.1 to 2 times the measured one, and it was far too high for a ferromagnetic iodide."}, "notes": ["The couplings are from the energies of collinear orders, with the relaxed crystal held. 14 runs were made, in cells of up to 20 atoms. The k-meshes have 32 to 72 points.", "The magnons are from linear spin-wave theory without anisotropy.", "The Curie–Weiss temperature is much rougher than an ordering temperature, and can have the wrong sign where couplings compete.", "A coupling's neighbours are the number of such pairs that an atom of its first site has, on average.", "With the same couplings, quantum spins S would have mean-field and Curie–Weiss temperatures (S + 1)/S times as large as these classical ones.", "With a U the couplings and magnons may still be too strong. Classical spins order too low, which can hide that in the temperature.", "The remaining notes are on the crystal's structure and ground state.", "In our tests on five chlorides and bromides, the gap in r²SCAN with a U was up to 1.5 eV too narrow. We have tested no fluoride, whose gap may be several eV too narrow.", "r²SCAN+U can choose the wrong magnetic order, or give one to a crystal that really has none."], "caution": "The crystal's structure or ground state is in some doubt; see the notes after the results.", "values": {"neel_temperature_K": 216, "mean_field_temperature_K": 303, "curie_weiss_temperature_K": -325, "model_keeps_the_order": true, "magnon_bandwidth_meV": 78, "fastest_magnon_speed_km_per_s": 27, "mean_spins_with_what_they_induce_μB": {"Ni": 2.0}, "chief_couplings": [{"pair": "Ni–Ni", "distance_Å": 3.95, "neighbours": 6, "spins": "opposed", "J_meV": -13.5}, {"pair": "Ni–Ni", "distance_Å": 5.58, "neighbours": 12, "spins": "parallel", "J_meV": -0.2}, {"pair": "Ni–Ni", "distance_Å": 7.9, "neighbours": 6, "spins": "parallel", "J_meV": -0.09}]}, "structure": {"cell": {"a": 3.948}, "sites": [["Ag", "1a", 0, 0, 0], ["Ni", "1b", 0.5, 0.5, 0.5], ["F", "3c", 0, 0.5, 0.5]], "relaxed_in": "r²SCAN+U (U = 2.4 eV on Ni)", "starting_structure": "a calculated one from the Alexandria database"}, "ground_state": {"method": "r²SCAN+U", "program": "dft", "energy_above_hull_meV_per_atom": 27, "magnetic_order": "antiferromagnetic"}, "notes_on_the_results": {"notes": ["They are fitted to E = −Σ J e·e over pairs of unit vectors, so a positive J favours parallel spins. There are 4 couplings, out to 7.9 Å, which take in those of longer bonds. Of the couplings, 1 is too small to tell from none, and taken as none. The fit misses the energies by 0.02 meV per spin, where those energies span 81 meV per spin.", "All of one atom's couplings add up to: Ni +78.3 meV. In such a sum each counts as positive where it favours this order. In the model, parallel spins lie 81 meV per spin above this order, with the structure held.", "In the model this order is stable against every small turn, so no spiral, canting or other order lies lower.", "The remaining notes are on the crystal's structure and ground state.", "The crystal lies 27 meV per atom above another structure of this formula, one from our own calculations in space group Pnma."]}, "run_times": {"this_property": ["r²SCAN+U single point, 14 runs (spin-polarised): from 6 s (10 atoms, 4×4×4 k-mesh) to 26 s (20 atoms, 36 k-points) on 4 vCPUs (Intel Xeon), summing to 3.1 min.", "UppASD, classical Heisenberg Monte Carlo temperature scan with the model's ground state and spin waves (2 spins and 24 couplings per cell, supercells of some thousands of spins): 16 s on 16 vCPUs (Intel Xeon).", "Together these used 17 vCPU-minutes."]}}